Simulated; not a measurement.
{"what": "Decomposition of Al(CH3CH(CH2)CH3)2(CH2CHCH2) in the gas", "formula": "AlC11H23", "abbreviations": {"CH3CH(CH2)CH3": "isobutyl, bound by its CH2", "CH2CHCH2": "allyl"}, "about": "The first step by which one uncharged molecule falls into two, in the gas, which competes with atomic layer deposition. Routes of several steps, chains of radicals, reactions between molecules and those on surfaces weren't searched, and any of them can be far faster. The molecule is a precursor, a co-reactant or a possible by-product of a cycle that deposits a conductor, and may never have been made. Formulas show which atoms are joined, and no multiple bonds.", "method": {"program": "The DFT code, in Gaussian basis sets, with all electrons and scalar relativity (X2C), but for the values that are marked as in plane waves.", "search": "The learned potential OrbMol-v2 searched each species' shapes, conformers and spins. It also ranked the breaking of every bond outside a ring, and the usual eliminations, in which an atom or group moves through a ring of up to six to another that then leaves. It sought the saddles of up to six with low products. DFT followed the loss of each ligand from a metal, and what the potential found likeliest of the rest. Retro-ene steps, those that break two bonds of a ring, and most within one alkyl group weren't searched.", "structures": "The lowest few forms of each low spin, and the saddles, were relaxed in PBE0-D3(BJ), which also gave the harmonic vibrations. That used x2c-TZVPPall on C and H, and the energies' basis on other atoms.", "energies": "Single points on those structures, each with a search for lower electronic states, in x2c-TZVPPall (quadruple zeta from K on) with added diffuse functions, and with no counterpoise correction. Open shells are unrestricted, and so is a singlet where that lowers it. Each species has the spin that is lowest in ωB97M-V, which is the main method, and a saddle has the molecule's. ωB97M(2) is a double hybrid, which can fail badly for a partly filled d shell.", "CCSD(T)": "On restricted Hartree–Fock orbitals, in x2c-TZVPPall, plus MP2's change on going to x2c-QZVPPall with added diffuse functions. Hf to Hg instead have cc-pwCVTZ-PP and cc-pwCVQZ-PP, with core potentials. The valence is correlated, with any shells just under it. It isn't extrapolated to a complete basis.", "plane_waves": "Four functionals that are used on metals' surfaces are shown for comparison, and enter no rate. They are PAW single points on the same structures and spins, with 10 Å or more between periodic images, and cutoffs centred on 510 or 570 eV. RPBE has no dispersion, and optB88-vdW is close kin to rev-vdW-DF2, so their agreement shows little.", "thermal_terms": "An ideal gas of rigid rotors with unscaled harmonic vibrations, in one conformer. The entropy of modes under about 100 cm⁻¹ is damped by Grimme's formula. All the methods share these terms, and the spin–orbit shift.", "charges_and_bond_orders": "Intrinsic charges come from the DFT code's own form of intrinsic atomic orbitals, and bond orders are Wiberg–Mayer indices in similar orbitals.", "rates": "A channel with a saddle has transition-state theory's rate, with no tunnelling. One without is a rough ceiling, as no path was calculated: the equilibrium constant, times the rate at which its products would rejoin at every collision of hard spheres 5 Å across. That ceiling and kT/h cap every channel. A barrier to rejoining, a change of spin or the need to line up can make the real rate lower by powers of ten. Each is then slowed to 100 Pa of N2 by Lindemann and Hinshelwood's formula, with strong collisions and harmonic states. They're forward rates alone, and an error of 10 kJ/mol changes one 8-fold at 300 °C. The shared entropies' error can be tenfold too, and isn't in the spread."}, "check_against_measurements": "A check on 9 measured activation energies (of β-hydride elimination from alkyls of B, Al and Ga, and of the decay of SiH4, Si2H6 and GeH4) missed its marks, as only 5 gave a saddle in PBE0. With ωB97M-V added for such saddles, 9 of the same cases give one, and ωB97M-V is off by a mean of 10 kJ/mol (6.3%), and most on Si2H6, whose saddle lies under its products. Its changes between like molecules are 83% off, and too few are clear for a verdict. On 36 measured main-group bond enthalpies (nearly all to H, halogens or alkyls, and none of them to Ga or In), ωB97M-V is off by a mean of 10 kJ/mol (3.1%), and passes the marks that were set beforehand. Against 5 measured rates of silanes' and aluminium alkyls' eliminations at high pressure, the rates were off by a mean factor of 18.1 in ωB97M-V, 19.8 in PBE0-D3(BJ) and 86.0 in r²SCAN-D4. As free-energy barriers, in ωB97M-V, 8 differences between them of over 0.2 eV (0.68 on average) were 29% off, and 100% had the right sign. So ωB97M-V missed our pass mark (tenfold, with differences under 50% off and 85% right in sign). No transition metal's rate was checked, nor the slowing at low pressure.", "searched": {"starts_of_the_molecule": 44, "channels_ranked_by_the_learned_potential": 22, "saddles_sought": 6, "saddles_that_it_found": 6}, "doubts": ["Some of these results are doubtful; see the notes after them."], "channels": [{"reaction": "Al(CH3CH(CH2)CH3)2(CH2CHCH2) → AlH(CH3CH(CH2)CH3)(CH2CHCH2) + CH3C(CH2)CH3", "how": "H moves from C to Al, in a form in which a ligand has partly or wholly let go of the metal", "products_less_the_molecule": {"enthalpy_at_298_K_kJ_per_mol": {"ωB97M-V": 103.1, "PBE0-D3(BJ)": 109.5, "r²SCAN-D4": 100.4, "ωB97M(2)": 101.7, "CCSD(T)": 99.1}, "agreement": "They agree on its sign, and span 10 kJ/mol, or 10% of ωB97M-V's.", "the_same_in_plane_waves": {"rev-vdW-DF2": 89.2, "r²SCAN+rVV10": 102.0, "optB88-vdW": 90.4, "RPBE": 53.3}, "PBE0-D3(BJ)_entropy_at_298_K_and_1_bar_J_per_mol_K": 180}, "saddle": {"notes": "It's the lowest of 40 tries with the learned potential, refined in PBE0-D3(BJ). Only the potential's own saddle, which lies close by, was followed downhill to both sides. At the saddle these bonds of the molecule are already open: Al–C (3.75 Å). So it may join an isomer of the molecule to a complex of the products. The opening's own barrier wasn't calculated, which makes the rate a ceiling for this route, and another molecule's saddle may be of another kind.", "over_the_molecule": {"enthalpy_at_298_K_kJ_per_mol": {"ωB97M-V": 113.2, "PBE0-D3(BJ)": 109.1, "r²SCAN-D4": 101.0, "ωB97M(2)": 113.1, "CCSD(T)": 111.2}, "agreement": "They agree on its sign, and span 12 kJ/mol, or 11% of ωB97M-V's.", "the_same_in_plane_waves": {"rev-vdW-DF2": 91.9, "r²SCAN+rVV10": 101.8, "optB88-vdW": 91.0, "RPBE": 89.9}, "PBE0-D3(BJ)_entropy_at_298_K_and_1_bar_J_per_mol_K": 0}, "in_PBE0-D3(BJ)": {"imaginary_wavenumber_cm⁻¹": 597, "breaking": [{"bond": "C–H", "length_Å": 1.752, "PBE0_order": 0.25}, {"bond": "Al–C", "length_Å": 2.112, "PBE0_order": 0.47}], "forming": [{"bond": "Al–H", "length_Å": 1.665, "PBE0_order": 0.55}], "atoms_Å": "Al 0.000 0.000 0.000; C 0.256 0.469 2.043; H -0.730 0.630 2.465; H 0.948 1.303 2.084; C 0.776 -0.836 2.026; H 0.657 -1.476 0.400; C -0.045 -1.954 2.594; H 0.276 -2.925 2.220; H 0.076 -1.941 3.682; H -1.105 -1.822 2.376; C 2.263 -1.025 2.062; H 2.556 -2.008 1.695; H 2.777 -0.262 1.479; H 2.590 -0.929 3.102; C 1.234 1.097 -1.077; H 0.957 2.150 -0.939; H 2.247 1.007 -0.661; C 1.283 0.774 -2.574; H 0.276 0.908 -2.986; C 2.219 1.721 -3.314; H 2.230 1.519 -4.389; H 3.243 1.612 -2.944; H 1.924 2.762 -3.168; C 1.686 -0.672 -2.818; H 1.736 -0.897 -3.886; H 2.670 -0.875 -2.386; H 0.975 -1.369 -2.366; C -1.933 -0.262 -0.382; H -2.389 -0.790 0.461; H -2.403 0.724 -0.452; C -2.098 -1.023 -1.641; H -1.903 -2.093 -1.573; C -2.402 -0.524 -2.837; H -2.606 0.533 -2.975; H -2.454 -1.155 -3.715"}}, "ceiling_on_the_forward_rate_at_300_°C": {"log10_per_s_in_100_Pa_of_N2": {"ωB97M-V": 2.7, "PBE0-D3(BJ)": 3.1, "r²SCAN-D4": 3.8, "ωB97M(2)": 2.8, "CCSD(T)": 2.9}, "in_ωB97M-V": {"at_high_pressure": {"log10_per_s": 2.7, "Arrhenius_energy_kJ_per_mol": 118, "log10_of_the_prefactor_per_s": 13.5}, "log10_of_the_share_of_10_Pa_of_this_reactant_that_this_step_alone_would_split_at_equilibrium": 0.0}}}, {"reaction": "Al(CH3CH(CH2)CH3)2(CH2CHCH2) → Al(CH3CH(CH2)CH3)(CH2CHCH2)(CH3) + CH3CHCH2", "how": "C moves from C to Al, in a form in which a ligand has partly or wholly let go of the metal", "products_less_the_molecule": {"enthalpy_at_298_K_kJ_per_mol": {"ωB97M-V": 77.2, "PBE0-D3(BJ)": 87.7, "r²SCAN-D4": 77.1, "ωB97M(2)": 78.0, "CCSD(T)": 73.9}, "agreement": "They agree on its sign, and span 14 kJ/mol, or 18% of ωB97M-V's.", "the_same_in_plane_waves": {"rev-vdW-DF2": 72.6, "r²SCAN+rVV10": 80.1, "optB88-vdW": 71.1, "RPBE": 29.8}, "PBE0-D3(BJ)_entropy_at_298_K_and_1_bar_J_per_mol_K": 196}, "saddle": {"notes": "It's the lowest of 40 tries with the learned potential, refined in PBE0-D3(BJ). Only the potential's own saddle, which lies close by, was followed downhill to both sides. At the saddle these bonds of the molecule are already open: Al–C (3.72 Å). So it may join an isomer of the molecule to a complex of the products. The opening's own barrier wasn't calculated, which makes the rate a ceiling for this route, and another molecule's saddle may be of another kind.", "over_the_molecule": {"enthalpy_at_298_K_kJ_per_mol": {"ωB97M-V": 150.2, "PBE0-D3(BJ)": 148.5, "r²SCAN-D4": 136.8, "ωB97M(2)": 152.8, "CCSD(T)": 149.0}, "agreement": "They agree on its sign, and span 16 kJ/mol, or 11% of ωB97M-V's.", "the_same_in_plane_waves": {"rev-vdW-DF2": 133.1, "r²SCAN+rVV10": 137.5, "optB88-vdW": 130.9, "RPBE": 133.0}, "PBE0-D3(BJ)_entropy_at_298_K_and_1_bar_J_per_mol_K": -5}, "in_PBE0-D3(BJ)": {"imaginary_wavenumber_cm⁻¹": 454, "breaking": [{"bond": "C–C", "length_Å": 2.12, "PBE0_order": 0.45}, {"bond": "Al–C", "length_Å": 2.011, "PBE0_order": 0.52}], "forming": [{"bond": "Al–C", "length_Å": 2.146, "PBE0_order": 0.39}], "atoms_Å": "Al 0.000 0.000 0.000; C 0.575 -0.275 1.869; H -0.260 0.021 2.521; H 1.365 0.459 2.074; C 1.054 -1.665 2.286; H 1.899 -1.949 1.646; C -0.035 -2.712 2.097; H 0.302 -3.702 2.413; H -0.919 -2.456 2.689; H -0.352 -2.786 1.054; C 1.552 -1.677 3.726; H 1.930 -2.662 4.016; H 2.354 -0.950 3.872; H 0.740 -1.415 4.412; C 0.309 1.868 -0.678; H -0.573 2.198 -1.218; H 0.676 2.546 0.086; C 1.303 1.205 -1.470; H 0.997 0.972 -2.483; C 2.742 1.578 -1.306; H 3.426 0.901 -1.816; H 3.016 1.634 -0.251; H 2.868 2.579 -1.731; C 1.641 -0.852 -1.089; H 1.936 -0.950 -2.128; H 2.519 -0.861 -0.447; H 1.055 -1.761 -0.873; C -2.076 0.389 -3.060; H -2.699 1.159 -2.617; H -1.917 0.438 -4.130; C -1.550 -0.590 -2.323; H -0.947 -1.335 -2.840; C -1.638 -0.744 -0.858; H -1.745 -1.796 -0.577; H -2.497 -0.200 -0.451"}}, "ceiling_on_the_forward_rate_at_300_°C": {"log10_per_s_in_100_Pa_of_N2": {"ωB97M-V": -0.8, "PBE0-D3(BJ)": -0.6, "r²SCAN-D4": 0.4, "ωB97M(2)": -1.0, "CCSD(T)": -0.7}, "in_ωB97M-V": {"at_high_pressure": {"log10_per_s": -0.8, "Arrhenius_energy_kJ_per_mol": 156, "log10_of_the_prefactor_per_s": 13.5}, "log10_of_the_share_of_10_Pa_of_this_reactant_that_this_step_alone_would_split_at_equilibrium": 0.0}}}, {"reaction": "Al(CH3CH(CH2)CH3)2(CH2CHCH2) → Al(CH3CH(CH2)CH3)2 + CH2CHCH2", "how": "a ligand leaves the metal", "products_less_the_molecule": {"enthalpy_at_298_K_kJ_per_mol": {"ωB97M-V": 299.5, "PBE0-D3(BJ)": 275.5, "r²SCAN-D4": 266.2, "ωB97M(2)": 292.3, "CCSD(T)": 283.0}, "agreement": "They agree on its sign, and span 33 kJ/mol, or 11% of ωB97M-V's.", "the_same_in_plane_waves": {"rev-vdW-DF2": 268.8, "r²SCAN+rVV10": 268.7, "optB88-vdW": 267.4, "RPBE": 228.8}, "PBE0-D3(BJ)_entropy_at_298_K_and_1_bar_J_per_mol_K": 184}, "ceiling_on_the_forward_rate_at_300_°C": {"log10_per_s_in_100_Pa_of_N2": {"ωB97M-V": -7.7, "PBE0-D3(BJ)": -5.5, "r²SCAN-D4": -4.7, "ωB97M(2)": -7.0, "CCSD(T)": -6.2}, "in_ωB97M-V": {"at_high_pressure": {"log10_per_s": -7.7, "Arrhenius_energy_kJ_per_mol": 299, "log10_of_the_prefactor_per_s": 19.5}, "log10_of_the_share_of_10_Pa_of_this_reactant_that_this_step_alone_would_split_at_equilibrium": -6.7}}}, {"reaction": "Al(CH3CH(CH2)CH3)2(CH2CHCH2) → Al(CH3CH(CH2)CH3)(CH2CHCH2) + CH3CH(CH2)CH3", "how": "a ligand leaves the metal", "products_less_the_molecule": {"enthalpy_at_298_K_kJ_per_mol": {"ωB97M-V": 326.5, "PBE0-D3(BJ)": 296.1, "r²SCAN-D4": 278.9, "ωB97M(2)": 321.8, "CCSD(T)": 314.5}, "agreement": "They agree on its sign, and span 48 kJ/mol, or 15% of ωB97M-V's.", "the_same_in_plane_waves": {"rev-vdW-DF2": 289.5, "r²SCAN+rVV10": 278.9, "optB88-vdW": 292.7, "RPBE": 243.7}, "PBE0-D3(BJ)_entropy_at_298_K_and_1_bar_J_per_mol_K": 204}, "ceiling_on_the_forward_rate_at_300_°C": {"log10_per_s_in_100_Pa_of_N2": {"ωB97M-V": -9.0, "PBE0-D3(BJ)": -6.2, "r²SCAN-D4": -4.6, "ωB97M(2)": -8.5, "CCSD(T)": -7.9}, "in_ωB97M-V": {"at_high_pressure": {"log10_per_s": -9.0, "Arrhenius_energy_kJ_per_mol": 330, "log10_of_the_prefactor_per_s": 21.1}, "log10_of_the_share_of_10_Pa_of_this_reactant_that_this_step_alone_would_split_at_equilibrium": -7.4}}}, {"reaction": "Al(CH3CH(CH2)CH3)2(CH2CHCH2) → Al(CH3CH(CH2)CH3)(CH2CHCH2)(CH3CHCH2) + CH3", "how": "a covalent bond breaks", "products_less_the_molecule": {"enthalpy_at_298_K_kJ_per_mol": {"ωB97M-V": 326.8, "PBE0-D3(BJ)": 314.7, "r²SCAN-D4": 294.2, "ωB97M(2)": 331.1, "CCSD(T)": 321.3}, "agreement": "They agree on its sign, and span 37 kJ/mol, or 11% of ωB97M-V's.", "the_same_in_plane_waves": {"rev-vdW-DF2": 309.5, "r²SCAN+rVV10": 296.4, "optB88-vdW": 303.2, "RPBE": 265.1}, "PBE0-D3(BJ)_entropy_at_298_K_and_1_bar_J_per_mol_K": 183}, "ceiling_on_the_forward_rate_at_300_°C": {"log10_per_s_in_100_Pa_of_N2": {"ωB97M-V": -10.1, "PBE0-D3(BJ)": -9.0, "r²SCAN-D4": -7.2, "ωB97M(2)": -10.5, "CCSD(T)": -9.6}, "in_ωB97M-V": {"at_high_pressure": {"log10_per_s": -10.1, "Arrhenius_energy_kJ_per_mol": 328, "log10_of_the_prefactor_per_s": 19.7}, "log10_of_the_share_of_10_Pa_of_this_reactant_that_this_step_alone_would_split_at_equilibrium": -8.1}}}], "these_channels_together": {"conditions": "10 Pa of the vapour in 100 Pa of N2. In ωB97M-V at 300 °C the fastest is Al(CH3CH(CH2)CH3)2(CH2CHCH2) → AlH(CH3CH(CH2)CH3)(CH2CHCH2) + CH3C(CH2)CH3, which has only a ceiling. It's for single molecules, with no oligomer counted.", "fastest_of_them_at_300_°C": "the same in every method", "log10_of_the_ceiling_on_the_forward_rate_per_s": {"100 °C": {"ωB97M-V": -3.0, "PBE0-D3(BJ)": -2.4, "r²SCAN-D4": -1.3, "ωB97M(2)": -2.9, "CCSD(T)": -2.7}, "200 °C": {"ωB97M-V": 0.5, "PBE0-D3(BJ)": 0.9, "r²SCAN-D4": 1.8, "ωB97M(2)": 0.5, "CCSD(T)": 0.7}, "300 °C": {"ωB97M-V": 2.7, "PBE0-D3(BJ)": 3.1, "r²SCAN-D4": 3.8, "ωB97M(2)": 2.8, "CCSD(T)": 2.9}, "400 °C": {"ωB97M-V": 4.3, "PBE0-D3(BJ)": 4.7, "r²SCAN-D4": 5.3, "ωB97M(2)": 4.3, "CCSD(T)": 4.5}}, "spread_across_methods_in_powers_of_ten": {"100 °C": 1.7, "200 °C": 1.3, "300 °C": 1.1, "400 °C": 0.9}, "°C_at_which_the_ceiling_on_the_forward_rate_reaches_0.01_per_s": {"ωB97M-V": 125, "PBE0-D3(BJ)": 110, "r²SCAN-D4": 80, "ωB97M(2)": 125, "CCSD(T)": 115}, "°C_at_which_Al(CH3CH(CH2)CH3)2(CH2CHCH2) → AlH(CH3CH(CH2)CH3)(CH2CHCH2) + CH3C(CH2)CH3_alone_would_split_1%_of_10_Pa_of_its_reactant_at_equilibrium": {"ωB97M-V": 35, "PBE0-D3(BJ)": 55, "r²SCAN-D4": 30, "ωB97M(2)": 30, "CCSD(T)": "under 25"}}, "species": [{"species": "Al(CH3CH(CH2)CH3)2(CH2CHCH2)", "spin_in_ωB97M-V": "singlet", "in_PBE0-D3(BJ)": {"ligands": [{"ligand": "CH3CH(CH2)CH3", "count": 2, "distances_Å": {"Al–C": [1.972]}, "summed_bond_order": 0.82, "intrinsic_charge_e": -0.36}, {"ligand": "CH2CHCH2", "count": 1, "distances_Å": {"Al–C": [2.077, 2.18, 2.374]}, "summed_bond_order": 1.04, "intrinsic_charge_e": -0.33}], "centre's_charge_e": {"intrinsic": 1.01, "Bader": 2.27}, "dipole_moment_D": 0.63, "highest_filled_level_eV": -6.48, "orbital_gap_eV": 5.89, "zero_point_energy_kJ_per_mol": 820.8, "entropy_at_298_K_J_per_mol_K": 540, "atoms_Å": "Al 0.000 0.000 0.000; C -0.825 0.233 -1.776; H -1.853 0.588 -1.632; H -0.925 -0.747 -2.260; C -0.086 1.180 -2.725; H 0.036 2.150 -2.224; C -0.873 1.424 -4.006; H -1.862 1.833 -3.789; H -0.357 2.121 -4.672; H -1.015 0.485 -4.549; C 1.305 0.655 -3.049; H 1.847 1.330 -3.715; H 1.239 -0.319 -3.545; H 1.907 0.527 -2.145; C 0.304 -1.698 0.970; H -0.647 -2.244 1.007; H 0.549 -1.455 2.010; C 1.391 -2.611 0.394; H 1.459 -3.505 1.027; C 1.048 -3.077 -1.013; H 1.785 -3.793 -1.385; H 0.066 -3.555 -1.047; H 1.029 -2.235 -1.712; C 2.753 -1.935 0.414; H 2.759 -1.048 -0.230; H 3.537 -2.606 0.054; H 3.023 -1.609 1.421; C 1.164 1.546 0.754; H 1.705 1.075 1.571; H 1.762 2.208 0.141; C -0.194 1.931 0.994; H -0.602 2.685 0.321; C -1.109 1.208 1.717; H -0.795 0.502 2.479; H -2.154 1.480 1.701"}}, {"species": "Al(CH3CH(CH2)CH3)2", "spin_in_ωB97M-V": "doublet", "in_PBE0-D3(BJ)": {"ligands": [{"ligand": "CH3CH(CH2)CH3", "count": 2, "distances_Å": {"Al–C": [1.987]}, "summed_bond_order": 0.85, "intrinsic_charge_e": -0.34}], "centre's_charge_e": {"intrinsic": 0.68, "Bader": 1.47}, "atoms_Å": "Al 0.000 0.000 0.000; C -1.522 0.877 0.929; H -2.450 0.508 0.472; H -1.537 0.475 1.952; C -1.544 2.407 0.959; H -0.649 2.756 1.487; C -2.757 2.932 1.717; H -2.780 2.548 2.739; H -3.681 2.617 1.224; H -2.758 4.024 1.765; C -1.507 2.980 -0.450; H -2.370 2.636 -1.027; H -1.528 4.072 -0.442; H -0.604 2.674 -0.987; C 1.762 0.878 -0.270; H 1.786 1.211 -1.318; H 2.534 0.098 -0.211; C 2.132 2.033 0.662; H 1.390 2.830 0.537; C 2.097 1.590 2.118; H 2.362 2.405 2.794; H 2.807 0.774 2.287; H 1.104 1.233 2.408; C 3.496 2.616 0.315; H 3.748 3.461 0.961; H 4.276 1.858 0.433; H 3.524 2.961 -0.721"}}, {"species": "CH2CHCH2", "spin_in_ωB97M-V": "doublet", "in_PBE0-D3(BJ)": {"bond_lengths_Å": {"C–H": [1.08, 1.09], "C–C": [1.38]}, "atoms_Å": "C 0.000 0.000 0.000; H -0.491 -0.915 0.302; H 0.839 0.341 0.595; C -0.421 0.713 -1.101; H -1.267 0.323 -1.661; C 0.154 1.884 -1.545; H -0.220 2.401 -2.418; H 1.000 2.319 -1.027"}}, {"species": "Al(CH3CH(CH2)CH3)(CH2CHCH2)", "spin_in_ωB97M-V": "doublet", "in_PBE0-D3(BJ)": {"ligands": [{"ligand": "CH3CH(CH2)CH3", "count": 1, "distances_Å": {"Al–C": [1.99]}, "summed_bond_order": 0.85, "intrinsic_charge_e": -0.31}, {"ligand": "CH2CHCH2", "count": 1, "distances_Å": {"Al–C": [2.138, 2.141, 2.154]}, "summed_bond_order": 1.36, "intrinsic_charge_e": -0.37}], "centre's_charge_e": {"intrinsic": 0.68, "Bader": 1.65}, "atoms_Å": "Al 0.000 0.000 0.000; C 0.214 1.004 1.705; H 0.694 0.329 2.423; H 0.943 1.797 1.497; C -1.054 1.598 2.314; H -0.779 2.122 3.240; C -2.051 0.512 2.685; H -1.609 -0.219 3.366; H -2.938 0.931 3.167; H -2.384 -0.029 1.792; C -1.692 2.618 1.383; H -2.568 3.084 1.842; H -0.988 3.410 1.118; H -2.019 2.141 0.453; C -0.087 1.017 -1.897; H -0.455 2.026 -2.025; H -0.579 0.263 -2.506; C 1.259 0.819 -1.525; H 1.807 1.687 -1.165; C 1.745 -0.455 -1.149; H 1.416 -1.325 -1.711; H 2.740 -0.530 -0.729"}}, {"species": "CH3CH(CH2)CH3", "spin_in_ωB97M-V": "doublet", "in_PBE0-D3(BJ)": {"bond_lengths_Å": {"C–H": [1.08, 1.09, 1.1], "C–C": [1.48, 1.52]}, "atoms_Å": "C 0.000 0.000 0.000; H -0.539 0.512 0.787; H -0.554 -0.681 -0.634; C 1.479 0.079 -0.081; H 1.898 -0.704 0.575; C 1.981 -0.205 -1.493; H 1.623 0.559 -2.188; H 3.072 -0.210 -1.528; H 1.628 -1.175 -1.850; C 1.999 1.418 0.432; H 3.091 1.441 0.431; H 1.659 1.609 1.452; H 1.643 2.235 -0.199"}}, {"species": "Al(CH3CH(CH2)CH3)(CH2CHCH2)(CH3CHCH2)", "spin_in_ωB97M-V": "doublet", "in_PBE0-D3(BJ)": {"ligands": [{"ligand": "CH3CH(CH2)CH3", "count": 1, "distances_Å": {"Al–C": [1.965]}, "summed_bond_order": 0.82, "intrinsic_charge_e": -0.35}, {"ligand": "CH2CHCH2", "count": 1, "distances_Å": {"Al–C": [1.983]}, "summed_bond_order": 0.76, "intrinsic_charge_e": -0.4}, {"ligand": "CH3CHCH2", "count": 1, "distances_Å": {"Al–C": [2.056, 2.159]}, "summed_bond_order": 1.01, "intrinsic_charge_e": -0.27}], "centre's_charge_e": {"intrinsic": 1.02, "Bader": 2.23}, "atoms_Å": "Al 0.000 0.000 0.000; C 0.901 -0.375 1.705; H 0.164 -0.400 2.518; H 1.326 -1.386 1.668; C 2.004 0.629 2.057; H 2.742 0.629 1.244; C 2.731 0.243 3.338; H 3.538 0.943 3.573; H 2.036 0.238 4.183; H 3.163 -0.757 3.260; C 1.443 2.039 2.170; H 0.685 2.087 2.957; H 0.966 2.362 1.238; H 2.221 2.766 2.410; C 0.999 0.504 -1.637; H 1.524 1.440 -1.418; H 1.764 -0.258 -1.819; C 0.101 0.655 -2.802; H -0.198 -0.271 -3.292; C -0.409 1.792 -3.269; H -1.094 1.802 -4.107; H -0.149 2.751 -2.832; C -1.985 -0.472 -0.256; H -2.159 -0.739 -1.293; H -2.353 -1.179 0.482; C -1.951 0.920 0.092; H -1.954 1.634 -0.729; C -2.376 1.414 1.437; H -3.465 1.552 1.468; H -2.125 0.701 2.226; H -1.919 2.372 1.690"}}, {"species": "CH3", "spin_in_ωB97M-V": "doublet", "in_PBE0-D3(BJ)": {"bond_lengths_Å": {"C–H": [1.08]}, "atoms_Å": "C 0.000 0.000 0.000; H 0.208 0.568 0.894; H -0.318 -1.029 0.076; H 0.110 0.460 -0.970"}}, {"species": "AlH(CH3CH(CH2)CH3)(CH2CHCH2)", "spin_in_ωB97M-V": "singlet", "in_PBE0-D3(BJ)": {"ligands": [{"ligand": "CH3CH(CH2)CH3", "count": 1, "distances_Å": {"Al–C": [1.968]}, "summed_bond_order": 0.84, "intrinsic_charge_e": -0.34}, {"ligand": "CH2CHCH2", "count": 1, "distances_Å": {"Al–C": [2.079, 2.166, 2.324]}, "summed_bond_order": 1.09, "intrinsic_charge_e": -0.32}, {"ligand": "H", "count": 1, "distances_Å": {"Al–H": [1.585]}, "summed_bond_order": 0.91, "intrinsic_charge_e": -0.23}], "centre's_charge_e": {"intrinsic": 0.89, "Bader": 2.25}, "atoms_Å": "Al 0.000 0.000 0.000; C -0.131 0.822 1.783; H -1.185 0.972 2.049; H 0.249 0.088 2.505; C 0.631 2.139 1.946; H 1.680 1.965 1.676; C 0.089 3.213 1.014; H -0.966 3.409 1.227; H 0.164 2.914 -0.035; H 0.632 4.154 1.131; C 0.601 2.623 3.391; H 1.015 1.872 4.067; H 1.172 3.546 3.518; H -0.429 2.821 3.705; C -1.419 -1.491 -0.291; H -2.031 -1.398 0.603; H -1.191 -2.507 -0.583; C -1.619 -0.535 -1.334; H -1.262 -0.821 -2.322; C -1.859 0.805 -1.139; H -2.314 1.166 -0.222; H -1.828 1.492 -1.972; H 1.317 -0.015 -0.882"}}, {"species": "CH3C(CH2)CH3", "spin_in_ωB97M-V": "singlet", "in_PBE0-D3(BJ)": {"bond_lengths_Å": {"C–H": [1.08, 1.09], "C–C": [1.33, 1.5]}, "atoms_Å": "C 0.000 0.000 0.000; H -0.482 0.463 -0.853; H 0.556 0.648 0.667; C -0.087 -1.308 0.218; C 0.572 -1.965 1.389; H 1.279 -2.731 1.056; H -0.168 -2.475 2.014; H 1.108 -1.246 2.008; C -0.849 -2.218 -0.691; H -1.301 -1.676 -1.521; H -1.642 -2.738 -0.144; H -0.194 -2.993 -1.101"}}, {"species": "Al(CH3CH(CH2)CH3)(CH2CHCH2)(CH3)", "spin_in_ωB97M-V": "singlet", "in_PBE0-D3(BJ)": {"ligands": [{"ligand": "CH3CH(CH2)CH3", "count": 1, "distances_Å": {"Al–C": [1.969]}, "summed_bond_order": 0.82, "intrinsic_charge_e": -0.35}, {"ligand": "CH2CHCH2", "count": 1, "distances_Å": {"Al–C": [2.036, 2.217, 2.48]}, "summed_bond_order": 1.03, "intrinsic_charge_e": -0.34}, {"ligand": "CH3", "count": 1, "distances_Å": {"Al–C": [1.958]}, "summed_bond_order": 0.84, "intrinsic_charge_e": -0.38}], "centre's_charge_e": {"intrinsic": 1.07, "Bader": 2.29}, "atoms_Å": "Al 0.000 0.000 0.000; C -0.466 -1.639 0.986; H -1.199 -2.179 0.372; H -0.997 -1.395 1.915; C 0.712 -2.566 1.298; H 1.227 -2.796 0.356; C 0.243 -3.885 1.899; H -0.457 -4.395 1.233; H -0.272 -3.709 2.848; H 1.080 -4.561 2.092; C 1.718 -1.893 2.219; H 2.116 -0.973 1.781; H 1.249 -1.627 3.171; H 2.563 -2.550 2.437; C 0.331 1.567 1.893; H 1.275 1.969 2.234; H -0.177 0.872 2.553; C -0.271 2.059 0.774; H 0.294 2.794 0.204; C -1.408 1.467 0.103; H -1.781 2.001 -0.761; H -2.194 1.074 0.746; C 1.415 0.054 -1.352; H 1.618 1.066 -1.709; H 1.138 -0.547 -2.224; H 2.354 -0.358 -0.972"}}, {"species": "CH3CHCH2", "spin_in_ωB97M-V": "singlet", "in_PBE0-D3(BJ)": {"bond_lengths_Å": {"C–H": [1.08, 1.09], "C–C": [1.32, 1.49]}, "atoms_Å": "C 0.000 0.000 0.000; H 0.525 0.502 0.806; H -0.525 0.626 -0.711; C 0.003 -1.321 -0.107; H -0.538 -1.779 -0.932; C 0.697 -2.253 0.824; H 1.432 -2.864 0.292; H 1.212 -1.713 1.619; H -0.012 -2.948 1.284"}}], "relaxed_again_in_plane_waves": {"method": "From the same search, relaxed in rev-vdW-DF2 with the spin held, and with vibrations by finite differences. Its entropy is harmonic, at 1 bar, with softer modes raised to 50 cm⁻¹.", "species": [{"species": "Al(CH3CH(CH2)CH3)2(CH2CHCH2)", "in_rev-vdW-DF2": {"spin": "singlet", "entropy_at_298_K_J_per_mol_K": 561, "wavenumbers_cm⁻¹_(imaginary_as_negative)": "28 37 48 54 83 92 116 135 166 189 204 237 242 256 270 301 346 352 364 377 392 425 447 493 579 628 652 660 696 751 766 788 804 838 896 898 912 930 936 941 945 994 998 1004 1012 1016 1052 1146 1162 1163 1165 1187 1190 1197 1252 1294 1302 1305 1319 1346 1351 1364 1367 1385 1396 1396 1431 1433 1439 1440 1442 1448 1450 1454 1457 1520 2871 2872 2898 2907 2918 2920 2926 2928 2934 2946 2979 2981 2987 2990 2995 2998 3000 3000 3014 3021 3046 3118 3143"}}]}, "notes_on_the_results": {"doubts": ["The DFT code warned of CH2CHCH2 in CCSD(T) (reference not lowest), so that method's value is less sure."]}, "run_times": ["search over shapes, conformers and spins, with the learned potential OrbMol-v2, 4 runs (26 to 35 atoms): 123 to 249 s each on 16 vCPUs (AMD EPYC, Intel Xeon).", "rev-vdW-DF2 relaxations and vibrations in plane waves, in the DFT code (35 atoms): 2,984 s on 16 vCPUs (AMD EPYC).", "single points in four functionals in plane waves, in the DFT code, 8 runs (23 to 35 atoms): 92 to 301 s each on 16 vCPUs (AMD EPYC).", "PBE0-D3(BJ) relaxations and vibrations, in the DFT code, 2 runs (31 to 35 atoms): 308 to 380 s each on 16 vCPUs (AMD EPYC).", "single points in four functionals, with PBE0's charges and bond orders, in the DFT code, 4 runs (31 to 35 atoms): 109 to 180 s each on 16 vCPUs (AMD EPYC).", "survey of the ways to fall apart, with the learned potential OrbMol-v2 (35 atoms): 110 s on 16 vCPUs (AMD EPYC).", "CCSD(T) in a triple-zeta basis, and MP2 in a quadruple-zeta one, in the DFT code, 4 runs (31 to 35 atoms): 63 to 82 s each on one H200.", "PBE0-D3(BJ) relaxations and vibrations, in the DFT code, 4 runs (22 to 27 atoms): 376 to 589 s each on 8 vCPUs (AMD EPYC).", "single points in four functionals, with PBE0's charges and bond orders, in the DFT code, 4 runs (22 to 27 atoms): 105 to 200 s each on 8 vCPUs (AMD EPYC).", "CCSD(T) in a triple-zeta basis, and MP2 in a quadruple-zeta one, in the DFT code (27 atoms): 54 s on one H100.", "single points in four functionals in plane waves, in the DFT code, in which at least one calculation stopped for want of memory, 3 runs (23 to 27 atoms): 96 to 133 s each on 8 vCPUs (AMD EPYC).", "search over shapes, conformers and spins, with the learned potential OrbMol-v2, 7 runs (4 to 23 atoms): 16 to 193 s each on 4 vCPUs (AMD EPYC, Intel Xeon).", "PBE0-D3(BJ) relaxations and vibrations, in the DFT code, 5 runs (4 to 13 atoms): 8 to 33 s each on 4 vCPUs (AMD EPYC).", "single points in four functionals, with PBE0's charges and bond orders, in the DFT code, 5 runs (4 to 13 atoms): 8 to 28 s each on 4 vCPUs (AMD EPYC).", "CCSD(T) in a triple-zeta basis, and MP2 in a quadruple-zeta one, in the DFT code, 5 runs (8 to 13 atoms): 7 to 86 s each on 8 vCPUs (AMD EPYC).", "single points in four functionals in plane waves, in the DFT code, 6 runs (4 to 22 atoms): 64 to 206 s each on 8 vCPUs (AMD EPYC).", "CCSD(T) in a triple-zeta basis, and MP2 in a quadruple-zeta one, in the DFT code, 3 runs (22 to 26 atoms): 301 to 1,260 s each on 32 vCPUs (AMD EPYC).", "CCSD(T) in a triple-zeta basis, and MP2 in a quadruple-zeta one, in the DFT code (4 atoms): 4 s on 4 vCPUs (AMD EPYC).", "search for a saddle point, with the learned potential OrbMol-v2, 6 runs (35 atoms): 681 to 1,278 s each on 16 vCPUs (AMD EPYC, Intel Xeon).", "PBE0-D3(BJ) saddle search and vibrations, in the DFT code, 2 runs (35 atoms): 173 to 189 s each on 16 vCPUs (AMD EPYC)."]}